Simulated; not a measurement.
{"formula": "SbSe2", "space_group": "C2/m", "property": "Seebeck coefficient against doping and temperature", "of": {"carriers": "electrons"}, "method": {"name": "Boltzmann equation at a constant relaxation time, on HSE06's bands with spin–orbit coupling, as our own script fitted them to its levels and r²SCAN's", "program": "The DFT code and BoltzTraP2 26.3.1", "known_error": "In our tests on 16 doped crystals with gaps under 1 eV in r²SCAN, it missed 66 measured coefficients by 20 μV/K in the median, and nine in ten by under 70."}, "notes": ["BoltzTraP2 interpolated the bands from 615 k-points that symmetry leaves distinct, and misses further points near the edges by about 1 meV.", "Each mass is that of one parabolic band with as many electrons and the same conductivity or Seebeck coefficient. Those are of the electrons alone, and count the undoped crystal's own among them.", "The values without an axis are for grains of all orientations side by side. In so low a symmetry the axes are the conductivity's principal ones, which are found anew at each doping and temperature.", "While one sign of carrier conducts, the coefficient depends on how the relaxation time changes with energy, and not on its length. The second set of values has scattering in proportion to the density of states, which in doped crystals missed measurements by more, nearly always falling short, and sometimes had the wrong sign.", "Doping only moves the Fermi level in the static crystal's bands, which is crude at 10²¹ per cm³. Phonon drag and polarons are left out, and whether the crystal can be so doped or so heated isn't calculated.", "The remaining notes are on the crystal's structure and ground state.", "Without spin–orbit coupling, a narrow gap in r²SCAN+rVV10 of a compound of Sb, Te, Hg or Tl can be too wide as well as too narrow."], "caution": "Some of these results are doubtful; see the notes after them.", "structure": {"cell": {"a": 11.287, "b": 4.031, "c": 7.951, "beta": 109.73}, "sites": [["Sb", "4i", 0.1056, 0, 0.3264], ["Se", "4i", 0.3463, 0, 0.3961], ["Se", "4i", 0.389, 0, 0.927]], "relaxed_in": "r²SCAN+rVV10", "starting_structure": "a calculated one from the Alexandria database"}, "values": {"net_doping_per_cm3": [1e+18, 1e+19, 1e+20, 1e+21], "seebeck_coefficient_microvolt_per_K": {"300 K": [-405, -214, -77, -34], "600 K": [-514, -320, -162, -64], "900 K": [-577, -401, -224, -89]}, "seebeck_coefficient_with_scattering_by_density_of_states_microvolt_per_K": {"300 K": [-354, -170, -19, -28], "600 K": [-440, -244, -69, -47], "900 K": [-496, -303, -122, -58]}, "seebeck_coefficient_by_axis_microvolt_per_K": {"best conducting": {"300 K": [-411, -219, -80, -36], "600 K": [-520, -326, -167, -66], "900 K": [-597, -408, -230, -89]}, "second": {"300 K": [-396, -203, -57, -36], "600 K": [-489, -294, -135, -70], "900 K": [-528, -375, -204, -102]}, "third": {"300 K": [-402, -216, -96, -16], "600 K": [-538, -344, -179, -40], "900 K": [-572, -412, -226, -67]}}, "conductivity_over_relaxation_time_1e18_per_ohm_m_s": {"300 K": [0.092, 0.89, 7.4, 52], "600 K": [0.079, 0.78, 6.9, 51], "900 K": [0.07, 0.68, 6.3, 50]}, "conductivity_over_relaxation_time_by_axis_1e18_per_ohm_m_s": {"best conducting": {"300 K": [0.16, 1.6, 14, 110], "600 K": [0.14, 1.4, 13, 110], "900 K": [0.13, 1.3, 12, 100]}, "second": {"300 K": [0.084, 0.8, 5.4, 28], "600 K": [0.063, 0.61, 4.7, 28], "900 K": [0.05, 0.47, 4.1, 29]}, "third": {"300 K": [0.032, 0.3, 2.8, 20], "600 K": [0.03, 0.29, 2.9, 19], "900 K": [0.03, 0.28, 2.7, 18]}}, "undoped_seebeck_coefficient_microvolt_per_K": {"600 K": -198, "900 K": -132}, "undoped_seebeck_coefficient_with_scattering_by_density_of_states_microvolt_per_K": {"600 K": -876, "900 K": -568}, "undoped_seebeck_coefficient_by_axis_microvolt_per_K": {"best conducting": {"600 K": -656, "900 K": -494}, "second": {"600 K": 246, "900 K": 236}, "third": {"600 K": 31, "900 K": 43}}, "undoped_conductivity_over_relaxation_time_1e18_per_ohm_m_s": {"600 K": 0.00021, "900 K": 0.015}, "undoped_conductivity_over_relaxation_time_by_axis_1e18_per_ohm_m_s": {"best conducting": {"600 K": 0.00029, "900 K": 0.021}, "second": {"600 K": 0.00025, "900 K": 0.016}, "third": {"600 K": 0.00011, "900 K": 0.0084}}, "undoped_carriers_of_each_sign_per_cm3": {"600 K": 1700000000000000.0, "900 K": 1.4e+17}, "fermi_level_above_the_conduction_band_bottom_eV": {"300 K": [-0.06, 0.01, 0.14, 0.38], "600 K": [-0.18, -0.05, 0.1, 0.37], "900 K": [-0.33, -0.15, 0.06, 0.36]}, "conductivity_mass_in_electron_masses": {"300 K": [0.31, 0.32, 0.38, 0.54], "600 K": [0.36, 0.36, 0.41, 0.55], "900 K": [0.41, 0.42, 0.45, 0.57]}, "seebeck_mass_in_electron_masses": {"300 K": [0.5, 0.5, 0.57, 1.1], "600 K": [0.59, 0.6, 0.73, 1.1], "900 K": [0.74, 0.75, 0.85, 1.0]}, "highest_power_factor_over_relaxation_time_1e10_W_per_m_K2_s": {"300 K": 9.8, "600 K": 27, "900 K": 45}, "doping_at_that_power_factor_per_cm3": {"300 K": 4e+20, "600 K": 5e+20, "900 K": 5e+20}, "seebeck_coefficient_at_that_power_factor_microvolt_per_K": {"300 K": -60, "600 K": -101, "900 K": -129}, "with_a_coefficient_of_at_least_100_microvolt_per_K": {"highest_power_factor_over_relaxation_time_1e10_W_per_m_K2_s": {"300 K": 4.5}, "doping_at_that_power_factor_per_cm3": {"300 K": 2e+19}, "seebeck_coefficient_at_that_power_factor_microvolt_per_K": {"300 K": -147}}, "gap_of_these_bands_eV": 1.14}, "ground_state": {"method": "r²SCAN+rVV10", "program": "dft", "energy_above_hull_meV_per_atom": 10, "magnetic_order": "none"}, "notes_on_the_results": {"notes": ["The bands are r²SCAN's, corrected by a fit to HSE06's own levels at 44 k-points. Near the edges the fit misses a point that is left out of it by about 6 meV, on average.", "The bands have a gap of 1.14 eV, against a gap of 0.88 eV in r²SCAN with spin–orbit coupling.", "Within 0.3 eV of their bottom, the conduction bands have minima at a point near k = (0.87, 0, −0.34) (2 valleys), at a point near k = (1, 0.3, 0) (2 valleys, 0.16 eV higher) and at a point near k = (0.74, 0, 0.31) (2 valleys, 0.25 eV higher). Here k is in the reciprocal axes of the conventional cell. Valleys with a barrier of under 15 meV between them count as one.", "The undoped crystal's own electrons and holes change the coefficient by 10 μV/K or more up to 10¹⁸ per cm³ at 900 K, and the second set's often at heavier doping and lower temperature too. Those values hang on the gap, and on giving electrons and holes the same relaxation time.", "The undoped values hang on the gap, and the coefficient above all on the assumption that electrons and holes have the same relaxation time. At 600 K they hold only for a perfect crystal, since a real one's defects can outnumber so few carriers. At 600 K the coefficient can be tens of μV/K off, since the sums count no state over 18 kT from the Fermi level. At 300 K the gap is too wide for the sums to give them.", "The highest power factor is sought among the dopings of 10¹⁷ to 10²¹ per cm³ that give the coefficient the carriers' own sign, and leave the Fermi level within 0.5 eV of the gap. At 300 K its coefficient is under 100 μV/K in size, so the carriers' own conduction of heat would leave a poor thermoelectric.", "The remaining notes are on the crystal's structure and ground state.", "The crystal lies 10 meV per atom above another structure of this formula, one built by analogy with a form of BiSe₂, in space group C2/m too but with its atoms arranged differently."]}, "run_times": {"this_property": ["r²SCAN single point, 2 runs (6 atoms): 6 s (60 k-points) and 11 s (240 k-points) on 4 vCPUs (AMD EPYC).", "r²SCAN single point with band energies, 5 runs (6 atoms, 60 k-points): from 6 s (bands at 11 k-points) to 11 s (bands at 114 k-points) on 4 vCPUs (AMD EPYC), summing to 42 s.", "r²SCAN+SOC single point with band energies, 6 runs (6 atoms, 60 k-points): from 9 s (bands at 14 k-points) to 27 s (bands at 147 k-points) on 16 vCPUs (AMD EPYC), summing to 2.0 min.", "r²SCAN+SOC single point with band energies, 3 runs (6 atoms, 60 k-points): from 14 s (bands at 8 k-points) to 15 s (bands at 13 k-points) on 4 vCPUs (AMD EPYC), summing to 44 s.", "Gaussian-process model of a hybrid's correction to the bands, 3 runs: 1 to 2 s each on 4 vCPUs (Intel Xeon), summing to 4 s.", "HSE06+SOC single point with band energies, 2 runs (6 atoms, 30 k-points, light settings): 84 s (bands at 14 k-points) and 1.7 min (bands at 18 k-points) on 16 vCPUs (AMD EPYC).", "BoltzTraP2, band interpolation and Boltzmann transport (6 atoms, 6 bands, 615 irreducible k-points): 33 s on 4 vCPUs (Intel Xeon).", "BoltzTraP2, band interpolation and search for valleys (6 atoms, 6 bands, 615 irreducible k-points): 27 s on 4 vCPUs (Intel Xeon).", "Together these used 94 vCPU-minutes."]}}